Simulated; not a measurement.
{"formula": "Li2C2", "space_group": "Immm", "property": "quasiparticle band gap", "method": {"name": "G₀W₀ from r²SCAN, without phonons or spin–orbit coupling", "program": "dft", "known_error": "In our tests on 44 semiconductors without heavy atoms, none an oxide, G₀W₀ from r²SCAN missed the measured band gap by 0.15 eV on average, and was more often too wide."}, "notes": ["Excitons absorb light below this gap: by some tens of meV in a covalent semiconductor, by up to several tenths of an eV in an oxide, and by 1 to 4 eV where molecular ions or separate groups, such as NO₂⁻ or VO₄³⁻, hold them.", "The DFT code gives the quasiparticle levels, and our own scripts extrapolate them in plane waves and k-points and interpolate them onto a denser mesh of k-points.", "Coordinates of k are in the reciprocal axes of the conventional cell."], "structure": {"cell": {"a": 3.611, "b": 4.822, "c": 5.358}, "sites": [["Li", "4i", 0, 0, 0.2387], ["C", "4g", 0, 0.3705, 0]], "relaxed_in": "r²SCAN", "starting_structure": "a measured one from the Crystallography Open Database"}, "values": {"band_gap_eV": 5.98, "gap_type": "indirect", "valence_top_at": "zone-boundary point k = (0.5, 0.5, 0.5)", "conduction_bottom_at": "zone-boundary point k = (0.5, 0.5, 0)", "least_direct_gap_eV": 6.13, "least_direct_gap_at": "zone-boundary point k = (0.5, 0.5, 0)", "numerical_error_eV": 0.06, "quasiparticle_weight_at_valence_top": 0.77, "quasiparticle_weight_at_conduction_bottom": 0.82, "gap_between_the_same_states_in_r²SCAN_eV": 3.84, "gap_between_the_same_states_with_bare_exchange_eV": 11.8}, "ground_state": {"method": "r²SCAN", "program": "dft", "energy_above_hull_meV_per_atom": 11, "band_gap_eV": 3.76, "magnetic_order": "none"}, "notes_on_the_results": {"notes": ["In r²SCAN the conduction-band bottom lies elsewhere, at Γ. G₀W₀ puts the band there 0.17 eV above its own bottom.", "On 128 k-points, with the screening and the empty bands cut off at 100 eV, G₀W₀'s gap is an unconverged 5.70 eV. Extrapolating the mesh, from 64 and 128 points, changes that by 0.00 eV. Extrapolating the basis, by runs with harder PAW files and cutoffs of up to 400 eV on a coarser mesh, and by a remainder that is fitted to higher cutoffs in small cells, changes it by +0.29 eV. The numerical error is about ±0.06 eV, mostly from the basis."]}, "run_times": {"this_property": ["G₀W₀@r²SCAN quasiparticle energies with their ground state, 6 runs (4 atoms): from 6 s (4×4×4 k-mesh, 113 bands, 100 eV screening cutoff) to 39 s (32 k-points, 854 bands, 400 eV screening cutoff) on 4 vCPUs, summing to 82 s.", "r²SCAN single point with band energies (4 atoms, 256 k-points, bands at 24 k-points): 4 s on 4 vCPUs (AMD EPYC).", "Together these used 5.7 vCPU-minutes."]}}